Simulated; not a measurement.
{"formula": "CuZn3InS5", "space_group": "P1", "property": "point defect", "of": {"defect": "Li on Zn's site", "site": ["Zn", "1a", 0.9903, 0.4022, 0.7944]}, "method": {"name": "r²SCAN supercell at one k-point, searched from several starting structures in PBEsol, corrected for its size, and set against HSE06's band edges", "program": "VASP 6.6.1, with our DFT code for the band edges and the permittivity, and pydefect 0.10.1 for the correction", "known_error": "Twenty-four acceptors' levels were 0.26 eV from measured ones on average, and mostly too deep; formation energies were 0.5 eV off for Schottky and Frenkel pairs, nearly all in halides, and a like calculation of neutral oxygen vacancies was 0.8 eV off."}, "notes": ["Charges from +1 to −1 were calculated, in a supercell of 80 atoms whose images lie 12.0 Å apart. There, at one mean-value k-point, away from Γ, VASP relaxed ten defect structures with PBEsol, and then, with r²SCAN, the best at each charge that the defect held. A relaxation stops, often at its first step in the second functional, once it is predicted to gain under 4 meV more in the first or 8 meV in the second, and that gain is counted. One that runs out of steps may have up to 50 meV left. The size correction (after Kumagai and Oba) uses a static permittivity of 8.9 to 9.6 by axis. Of three sites it is on the one that is lowest at a charge of −1, by 0.13 and 0.22 eV in PBEsol. Its other charges were started only there, and on another site its levels may differ. Of the six sites that Zn has, only three were calculated.", "Only the nearest neighbours are listed, so longer bonds may be left out.", "The remaining notes are on the crystal's structure and ground state.", "r²SCAN puts Cu's and Ag's filled d levels too high, so such a compound's gap is typically 0.6 to 1.1 eV too narrow, and can close."], "structure": {"cell": {"a": 6.321, "b": 6.658, "c": 10.172, "alpha": 109.11, "beta": 90.02, "gamma": 89.97}, "sites": [["Cu", "1a", 0, 0, 0], ["Cu", "1a", 0.4993, 0.8712, 0.3973], ["Zn", "1a", 0.0033, 0.2028, 0.4015], ["Zn", "1a", 0.4972, 0.265, 0.2067], ["Zn", "1a", 0.496, 0.4629, 0.5892], ["Zn", "1a", 0.4987, 0.6697, 0.0017], ["Zn", "1a", 0.9903, 0.4022, 0.7944], ["Zn", "1a", 0.9972, 0.7995, 0.598], ["In", "1a", 0.499, 0.0616, 0.7994], ["In", "1a", 0.9978, 0.5984, 0.1997], ["S", "1a", 0.3627, 0.9988, 0.0099], ["S", "1a", 0.3657, 0.4143, 0.7971], ["S", "1a", 0.3674, 0.7907, 0.5868], ["S", "1a", 0.3694, 0.1957, 0.3999], ["S", "1a", 0.3907, 0.6001, 0.2006], ["S", "1a", 0.8624, 0.88, 0.4077], ["S", "1a", 0.8675, 0.2478, 0.1984], ["S", "1a", 0.8677, 0.6714, 0.9895], ["S", "1a", 0.8672, 0.4698, 0.5974], ["S", "1a", 0.8913, 0.0678, 0.8014]], "relaxed_in": "r²SCAN", "starting_structure": "a calculated one from the Materials Project"}, "values": {"host_band_gap_eV": 2.18, "stable_charges": [0, -1], "transition_levels": [{"charges": "0/-1", "above_valence_band_eV": 0.14, "below_conduction_band_eV": 2.04, "kind": "shallow acceptor"}], "formation_energy_with_fermi_level_at_valence_band_top_eV": {"0": 0.92, "-1": 1.06}, "formation_energy_with_fermi_level_in_mid_gap_eV": -0.03, "growth_for_these_energies": {"favours_the_defect": "most", "chemical_potentials_from_elements_at_0_K_eV": {"Li": -2.62, "Zn": -1.96}, "in_equilibrium_with": ["the phases into which the crystal would decompose, in its place", "solid ZnS from the Materials Project", "solid CuInS₂ from the Materials Project", "solid Cu₂InS₃ from Alexandria", "solid LiInS₂ from the Materials Project"]}}, "ground_state": {"method": "r²SCAN", "program": "our DFT code", "energy_above_hull_meV_per_atom": 11, "magnetic_order": "none"}, "notes_on_the_results": {"notes": ["Aligned by the mean electrostatic potential, HSE06's valence-band top lies 0.68 eV below r²SCAN's, and its conduction-band bottom 0.17 eV above r²SCAN's, whose gap is 1.33 eV with the supercell's settings. Unless it is said below, a deep level stays put while those edges move, so its depth changes by that edge's shift.", "The level (0/−1) is shallow: no deeper state of its hole was found by a search that began in PBEsol, and a hydrogen-like model with a calculated band mass of 0.86 free-electron masses binds it by roughly 0.14 eV.", "At a charge of −1, it has 4 S at 2.36 to 2.42 Å, where Zn had 4 S at 2.33 to 2.37 Å.", "These energies put the crystal 11 meV per atom above its competing phases of other formulas, which is within the functional's error, so it is taken as level with them, which narrows the chemical potentials' range or fixes them.", "With the Fermi level less than 1.12 eV below the conduction-band bottom its energy is below zero, so it would form until it had pushed the Fermi level back."]}, "run_times": {"this_property": ["Our DFT code, r²SCAN single point (20 atoms, 24 k-points): 15 s on 4 vCPUs (AMD EPYC 9R45).", "Our DFT code, HSE06 single point (20 atoms, 36 k-points): 3.3 min on 32 vCPUs (AMD EPYC).", "Our DFT code, r²SCAN single point with band energies (20 atoms, 75 k-points, bands at 4 k-points): 21 s on 16 vCPUs (AMD EPYC).", "Our DFT code, r²SCAN DFPT Γ-point phonons, permittivity and Born charges with their ground state (20 atoms, 60 k-points, further k-points of its own for the field's response): 7.4 min on 16 vCPUs (AMD EPYC).", "pydefect, finite-size charge corrections, 10 runs: 2 to 3 s each on 4 vCPUs (AMD EPYC), summing to 23 s.", "Its runs, timed or not, include those on the perfect crystal, and any on an element, but not those behind its hull of competing phases."]}}